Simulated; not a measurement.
{"formula": "YCuSe2", "space_group": "P2/m", "property": "point defect", "of": {"defect": "Fe on Cu's site"}, "method": {"name": "r²SCAN supercell at one k-point, searched from several starting structures in PBEsol, corrected for its size, and set against HSE06's band edges", "program": "VASP 6.6.1, with our DFT code for the band edges and the permittivity, and pydefect 0.10.1 for the correction", "known_error": "Twenty-nine levels of Ti to Cu, nearly all in tetrahedral semiconductors, were 0.2 eV from measured ones on average, but both in gaps of over 3.5 eV were 0.8 too high; formation energies were 0.5 eV off for Schottky and Frenkel pairs, nearly all in halides, and a like calculation of neutral oxygen vacancies was 0.8 eV off."}, "notes": ["Charges from +3 to −1 were calculated, in a supercell of 48 atoms whose images lie 9.5 Å apart. There, at one mean-value k-point, away from Γ, VASP relaxed 25 defect structures with PBEsol, and then, with r²SCAN, the best at each charge that the defect held. A relaxation stops, often at its first step in the second functional, once it is predicted to gain under 4 meV more in the first or 8 meV in the second, and that gain is counted. One that runs out of steps may have up to 50 meV left. The size correction (after Kumagai and Oba) uses a static permittivity of 11.6 to 17.1 by axis.", "The remaining notes are on the crystal's structure and ground state.", "r²SCAN puts Cu's and Ag's filled d levels too high, so such a compound's gap is typically 0.6 to 1.1 eV too narrow, and can close."], "caution": "Some of these results are doubtful; see the notes after them.", "values": {"host_band_gap_eV": 1.61, "stable_charges": [2, 1, 0], "transition_levels": [{"charges": "+2/+1", "above_valence_band_eV": 0.1, "below_conduction_band_eV": 1.51}, {"charges": "+1/0", "above_valence_band_eV": 0.9, "below_conduction_band_eV": 0.71}], "formation_energy_with_fermi_level_at_valence_band_top_eV": {"+2": 0.23, "+1": 0.34, "0": 1.23, "-1": 2.9}, "formation_energy_with_fermi_level_in_mid_gap_eV": 1.14, "growth_for_these_energies": {"favours_the_defect": "most", "chemical_potentials_from_elements_at_0_K_eV": {"Fe": -0.6, "Cu": 0.0}, "in_equilibrium_with": ["the phases into which the crystal would decompose, in its place", "elemental Cu", "solid Cu₃Se₂ from the Materials Project", "solid CuFeSe₂ from our own calculations"]}, "unpaired_electrons": {"+2": 5, "+1": 4, "0": 3}, "capture_of_a_carrier": {"charge_before": 0, "captures": "hole", "zero_phonon_line_eV": 0.9, "relaxation_energy_eV": 0.3, "mean_phonon_energy_meV": 22, "huang_rhys_factor": 13.6, "classical_barrier_to_nonradiative_capture_eV": 0.29, "emission_peak_if_radiative_eV": 0.59, "emission_width_at_300_K_eV": 0.3}}, "structure": {"cell": {"a": 6.448, "b": 4.07, "c": 7.048, "beta": 91.22}, "sites": [["Y", "1a", 0, 0, 0], ["Y", "1f", 0, 0.5, 0.5], ["Cu", "2m", 0.3663, 0, 0.3397], ["Se", "2m", 0.2532, 0, 0.6718], ["Se", "2n", 0.2557, 0.5, 0.1711]], "relaxed_in": "r²SCAN", "starting_structure": "a calculated one from the Alexandria database"}, "ground_state": {"method": "r²SCAN", "program": "our DFT code", "energy_above_hull_meV_per_atom": 7, "magnetic_order": "none"}, "notes_on_the_results": {"notes": ["Aligned by the mean electrostatic potential, HSE06's valence-band top lies 0.48 eV below r²SCAN's, and its conduction-band bottom 0.07 eV above r²SCAN's, whose gap is 1.05 eV with the supercell's settings. Unless it is said below, a deep level stays put while those edges move, so its depth changes by that edge's shift.", "No negative state was found to be stable in the gap (though the crossing (0/−1) lies only 0.06 eV inside the conduction band).", "At a charge of +1, with four unpaired electrons and 88% of the atoms' spin on one Fe, it has 4 Se at 2.42 to 2.46 Å and 1 Cu at 2.87 Å, where Cu had 4 Se at 2.46 Å and 1 Cu at 2.81 Å. At a charge of 0, with three unpaired electrons and 94% of the atoms' spin on one Fe, it has 4 Se at 2.47 to 2.52 Å and 1 Cu at 2.90 Å, where Cu had 4 Se at 2.46 Å and 1 Cu at 2.81 Å. At a charge of +2, with five unpaired electrons and 77% of the atoms' spin on one Fe, it has 4 Se at 2.39 to 2.43 Å and 1 Cu at 2.84 Å, where Cu had 4 Se at 2.46 Å and 1 Cu at 2.81 Å.", "These energies put the crystal 7 meV per atom above its competing phases of other formulas, which is within the functional's error, so it is taken as level with them, which narrows the chemical potentials' range or fixes them.", "At a charge of 0 the defect can capture a hole from the valence-band top, which frees 0.90 eV. The atoms then move, by 2.5 amu^½ Å in mass-weighted distance, and give 0.30 eV to phonons, so the emission peaks at 0.59 eV. Of that relaxation, 0.09 eV is the correction for the cell's size, mostly for the ions' polarisation beyond it. The motion and its forces are only those within the cell. By the forces that set off that motion, the phonons' mean energy is 22 meV, and so the Huang–Rhys factor is 14. That makes the band 0.19 eV wide at half its height in the cold, and 0.30 eV at 300 K. The two states' parabolas cross 0.29 eV up, which is the classical barrier to capture without light. Any error in HSE06's gap passes into these energies. Stiff modes rule the phonons' mean energy, so the Huang–Rhys factor is a lower bound. This isn't the light of a transition within Fe's own d or f shells, which wasn't calculated. In our tests in GaN, this method's emission peaks were 0.15 to 0.9 eV too low.", "Where Fe has a partly filled d or f shell, its levels are less sure, since r²SCAN misplaces such a shell. That near the valence-band top, and at so high a charge, (+2/+1) may not lie in the gap at all, given the error of the correction for the cell's size.", "With the Fermi level at the valence-band top, the formation energy is 2.33 eV at a charge of +3. By these runs that charge is never stable, and in a larger cell the defect may not keep it.", "The level (+2/+1) lies inside r²SCAN's own valence band, and would leave the gap if it moved with that edge to HSE06's. Only the nearest neighbours are listed, so longer bonds may be left out.", "Another form of this crystal is 4 meV per atom lower, so this one may be unstable to a distortion that this supercell can't hold."]}, "run_times": {"this_property": ["Our DFT code, r²SCAN single point (8 atoms, 48 k-points): 9 s on 4 vCPUs (Intel Xeon).", "Our DFT code, HSE06 single point with band energies (8 atoms, 105 k-points, bands at 3 k-points): 3.4 min on 16 vCPUs (Intel Xeon).", "Our DFT code, r²SCAN single point with band energies (8 atoms, 96 k-points, bands at 4 k-points): 24 s on 4 vCPUs (Intel Xeon).", "Our DFT code, r²SCAN DFPT Γ-point phonons, permittivity and Born charges with their ground state (8 atoms, 128 k-points, 432-point k-mesh for the density and further k-points of its own for the field's response): 4.1 min on 16 vCPUs (Intel Xeon).", "pydefect, finite-size charge corrections, 28 runs: 1 to 3 s each on 4 vCPUs, summing to 62 s.", "Its runs, timed or not, include those on the perfect crystal, and any on an element, but not those behind its hull of competing phases."]}}